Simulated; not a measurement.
{"formula": "K3Ag3As2", "space_group": "R-3m", "property": "point defect", "of": {"defect": "Gd on Ag's site"}, "method": {"name": "HSE06 supercell at one k-point, with the atoms held where r²SCAN+rVV10 left them after a search in PBEsol, and corrected for its size, with the 4f electrons of Gd held in the core, as many as Gd³⁺ has", "program": "VASP 6.6.1, with our DFT code for the band gap and the permittivities, and pydefect 0.10.1 for the correction", "known_error": "This sort of defect wasn't checked systematically, but donors' levels deeper than 0.1 eV were 0.3 eV from measured ones on average, and anion vacancies' 0.5 eV; any level at which the 4f shell of Gd gains or loses an electron is missing, and so is any charge that needs one."}, "notes": ["Charges from +2 to −2 were calculated, in a supercell of 48 atoms whose images lie 11.5 Å apart. There, at one mean-value k-point, away from Γ, VASP relaxed 20 defect structures with PBEsol, and then, with r²SCAN+rVV10, the best at each charge that the defect held. A relaxation stops, often at its first step in the second functional, once it is predicted to gain under 4 meV more in the first or 8 meV in the second, and that gain is counted. One that runs out of steps may have up to 50 meV left. The size correction (after Kumagai and Oba) uses a static permittivity of 11.6 to 11.9 by axis.", "Only the nearest neighbours are listed, so longer bonds may be left out.", "The remaining notes are on the crystal's structure and ground state.", "The gap in r²SCAN+rVV10 is typically 20 to 30% too narrow, by our tests."], "caution": "Some of these results are doubtful; see the notes after them.", "values": {"host_band_gap_eV": 1.64, "stable_charges": [2, 1, 0], "transition_levels": [{"charges": "+2/+1", "above_valence_band_eV": 0.28, "below_conduction_band_eV": 1.36}, {"charges": "+1/0", "above_valence_band_eV": 1.05, "below_conduction_band_eV": 0.59}]}, "structure": {"cell": {"a": 5.909, "c": 21.313}, "sites": [["K", "3a", 0, 0, 0], ["K", "6c", 0, 0, 0.4089], ["Ag", "9d", 0.5, 0, 0.5], ["As", "6c", 0, 0, 0.2557]], "relaxed_in": "r²SCAN+rVV10", "starting_structure": "a measured one from the Crystallography Open Database"}, "ground_state": {"method": "r²SCAN+rVV10", "program": "our DFT code", "energy_above_hull_meV_per_atom": 0, "magnetic_order": "none"}, "notes_on_the_results": {"notes": ["VASP then ran HSE06 on four of the defect's structures and on the perfect cell, with the atoms held. Those are the states that were stable in r²SCAN or might become so, and the hybrid hasn't tested any other charge. The valence-band top is the perfect cell's highest level, moved by r²SCAN's step from its k-point to the true top, and the gap of 1.6 eV is HSE06's by our DFT code.", "As the Fermi level rises through the gap, the defect's charge goes from +2 to +1, then 0. (+2/+1) lies 0.28 eV above the valence-band top and 1.36 eV below the conduction-band bottom. (+1/0) lies 1.05 eV above the valence-band top and 0.59 eV below the conduction-band bottom. No negative state was found to be stable in the gap (though the crossing (0/−1) lies only 0.27 eV inside the conduction band).", "Counting from the valence-band top, the study from r²SCAN+rVV10's energies, in the same gap, has (+2/+1) at 0.32 eV; (+1/0) at 1.14 eV.", "At a charge of +2, it has 2 As at 2.76 Å and 4 Ag at 2.94 to 2.98 Å, where Ag had 2 As at 2.55 Å and 4 Ag at 2.95 Å. At a charge of +1, with one unpaired electron and 60% of the atoms' spin on one Gd, it has 2 As at 2.79 Å and 4 Ag at 2.97 Å, where Ag had 2 As at 2.55 Å and 4 Ag at 2.95 Å. At a charge of 0, it has 2 As at 2.77 Å and 4 Ag at 2.98 Å, where Ag had 2 As at 2.55 Å and 4 Ag at 2.95 Å.", "The 4f electrons of Gd are held in the core, so any band edge, level or trapping that they would bring is left out. That near the valence-band top, and at so high a charge, (+2/+1) may not lie in the gap at all, given the error of the correction for the cell's size.", "In r²SCAN another spin lay about as low at a charge of 0. The hybrid wasn't run with that spin, so such a charge may be more stable than it seems here."]}, "run_times": {"this_property": ["Our DFT code, r²SCAN single point, 2 runs (8 atoms): 6 s (50 k-points) and 6 s (196 k-points) on 4 vCPUs (AMD EPYC).", "Our DFT code, r²SCAN single point with band energies, 2 runs (8 atoms, 50 k-points): 4 s (bands at 12 k-points) and 7 s (bands at 48 k-points) on 4 vCPUs (AMD EPYC).", "Our DFT code, HSE06 single point with band energies (8 atoms, 108 k-points, bands at 2 k-points): 78 s on 16 vCPUs (AMD EPYC).", "Our DFT code, r²SCAN single point with band energies (8 atoms, 108 k-points, bands at 4 k-points): 8 s on 4 vCPUs (AMD EPYC).", "Our DFT code, r²SCAN DFPT Γ-point phonons, permittivity and Born charges with their ground state (8 atoms, 128 k-points, further k-points of its own for the field's response): 62 s on 16 vCPUs (AMD EPYC).", "pydefect, finite-size charge corrections, 22 runs: 2 to 3 s each on 4 vCPUs, summing to 53 s.", "Its runs, timed or not, include those on the perfect crystal, and the semilocal search for the defect's structures."]}}